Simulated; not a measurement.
{"formula": "CuNiSnS4", "space_group": "Imma", "property": "relaxed structure and formation energy", "method": {"name": "r²SCAN", "program": "dft", "known_error": "On magnetic metals in our tests, it missed measured formation enthalpies by 0.08 eV per atom and volumes by 2% on average. Its competing phases and elements may have used any of our builds. Put on one zero, their energies agreed within 0.13 meV per atom in nine of ten, but about one magnetic run in fifty ended in another state."}, "notes": ["A learned potential took the relaxation's first steps, and DFT finished it. No distortion of lower symmetry was looked for, except any that an order of spins or orbitals brings, so the crystal may be unstable against one.", "The values with spin–orbit coupling rest on a further run, with no atom moved and the spins started along c. All the others leave it out.", "The hull is built from a list of measured and predicted phases of these elements, in the same method. Most of those were relaxed by a learned potential and then loosely by DFT, which in a few left the potential's cell as it was.", "In our tests the cohesive energies of 22 transition metals missed by 0.4 eV per atom on average, and a compound carries its elements' errors in proportion.", "The states at the Fermi level are averaged over about 0.1 eV.", "A label such as S1 counts that element's sites, in the structure's order.", "Our list of phases has no other structure of this formula, so none was compared.", "Without a U, r²SCAN can turn an insulating sulfide or selenide with moments into a metal, as r²SCAN did GaV₄S₈ in our tests, though most such metals had no gap in HSE06 either.", "r²SCAN can give a metal moments that are too large, or that the real one lacks, and can choose the wrong order."], "structure": {"cell": {"a": 7.091, "b": 7.237, "c": 9.963}, "sites": [["Cu", "4e", 0, 0.25, 0.6343], ["Ni", "4c", 0.25, 0.25, 0.25], ["Sn", "4a", 0, 0, 0], ["S", "8h", 0, 0.024, 0.2521], ["S", "8i", 0.2474, 0.25, 0.4852]], "relaxed_in": "r²SCAN", "before_relaxation": {"source": "a calculated one from the Alexandria database", "space_group": "Imma", "cell": {"a": 7.136, "b": 7.242, "c": 10.005}, "sites": [["Cu", "4e", 0, 0.25, 0.6354], ["Ni", "4c", 0.25, 0.25, 0.25], ["Sn", "4a", 0, 0, 0], ["S", "8h", 0, 0.0284, 0.2536], ["S", "8i", 0.2458, 0.25, 0.4822]]}}, "values": {"formation_energy_eV_per_atom": -0.454, "energy_above_hull_meV_per_atom": 26, "cohesive_energy_eV_per_atom": 3.83, "band_gap_eV": 0.0, "states_at_fermi_level_per_eV_per_atom": 0.28, "unenhanced_sommerfeld_coefficient_mJ_per_K2_per_mol_of_atoms": 0.66, "density_g_per_cm3": 4.8, "volume_Å3_per_atom": 18.26, "magnetic_order": "ferromagnetic", "kind_of_order_is_decided_in_this_method": true, "net_moment_μB_per_formula_unit": 1.0, "formation_energy_with_spin_orbit_eV_per_atom": -0.452, "band_gap_with_spin_orbit_eV": 0.0, "states_at_fermi_level_with_spin_orbit_per_eV_per_atom": 0.28, "dimensions_of_bonding": 3, "is_polar": false, "nearest_neighbours_Å": {"Cu–S": 2.28, "Ni–S": 2.34, "Sn–S": 2.52}, "neighbours": {"Cu": "4 S (2 at 2.28 and 2 at 2.30 Å) [CuS₄ tetrahedron, angles 99 to 121°]", "Ni": "6 S (2 at 2.34 and 4 at 2.41 Å) [NiS₆ octahedron, angles 85 to 95°]", "Sn": "6 S (2 at 2.52 and 4 at 2.55 Å) [SnS₆ octahedron, angles 84 to 96°]", "S1": "1 Cu at 2.28 Å, 2 Ni at 2.41 Å and 1 Sn at 2.52 Å", "S2": "1 Cu at 2.30 Å, 1 Ni at 2.34 Å and 2 Sn at 2.55 Å"}, "shortest_distances_of_other_pairs_Å": {"Ni–Ni": 3.55, "Ni–Sn": 3.55, "Sn–Sn": 3.62}, "lowest_mixture_of_other_formulas": [{"formula": "Cu2NiSn3S8", "space_group": "R-3m", "share_of_atoms": 0.571, "formation_energy_eV_per_atom": -0.503, "structure_is_from": "the Materials Project"}, {"formula": "Cu3SnS4", "space_group": "I-42m", "share_of_atoms": 0.163, "formation_energy_eV_per_atom": -0.435, "structure_is_from": "Alexandria"}, {"formula": "Ni3S4", "space_group": "Fd-3m", "share_of_atoms": 0.143, "formation_energy_eV_per_atom": -0.484, "structure_is_from": "the Materials Project"}, {"formula": "NiS2", "space_group": "Pa-3", "share_of_atoms": 0.122, "formation_energy_eV_per_atom": -0.429, "structure_is_from": "the Materials Project"}], "energy_above_that_mixture_meV_per_atom": 26}, "notes_on_the_results": {"notes": ["Through its 4 S, Cu shares corners with 6 Ni and 6 Sn. Through its 6 S, Ni shares edges with 2 Ni and 4 Sn, and corners with 6 Cu. Through its 6 S, Sn shares edges with 4 Ni and 2 Sn, and corners with 6 Cu.", "The formation energy is relative to fcc Cu, ferromagnetic fcc Ni, grey Sn and orthorhombic S₈.", "Its electrons could fill whole bands, but these overlap the next by at least 0.71 eV."]}, "run_times": {"relaxation_and_ground_state": ["The learned potential PET-OMat, first guess at the structure, which DFT may not use (14 atoms): 7 s on 4 vCPUs (AMD EPYC).", "r²SCAN single point, 2 runs (14 atoms): 15 s (192 k-points, light settings) and 16 s (48 k-points, spin-polarised) on 4 vCPUs (AMD EPYC).", "r²SCAN single point, 15 runs (spin-polarised): from 6 s (14 atoms, 192 k-points, light settings) to 70 s (56 atoms, 54 k-points, light settings) on 16 vCPUs (AMD EPYC), summing to 7.5 min.", "r²SCAN relaxation, 2 runs (spin-polarised): 20 s (14 atoms, 144 k-points, 6 steps) and 45 s (28 atoms, 81 k-points, 5 steps) on 16 vCPUs (AMD EPYC).", "r²SCAN single point with band energies, 4 runs (14 atoms, 384 k-points, spin-polarised): from 20 s (bands at 30 k-points) to 40 s (bands at 176 k-points) on 16 vCPUs (AMD EPYC), summing to 1.9 min.", "r²SCAN single point with density of states (14 atoms, 4×4×4 k-mesh, 8×8×8 k-mesh for the density of states, spin-polarised): 19 s on 16 vCPUs (AMD EPYC).", "r²SCAN+SOC single point with density of states (14 atoms, 4×4×4 k-mesh, 8×8×8 k-mesh for the density of states): 51 s on 16 vCPUs (AMD EPYC).", "Together these used 3.1 vCPU-hours."]}}